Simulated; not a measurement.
{"series": "Responses to fields and strains: Fluorite oxides with 4 Sm on cation sites and 2 anion vacancies, in a cell of 32 formula units, stress-free", "what_changes": "the host", "about": "These values are gathered from the members' own records, and the series may have further members that aren't given here. A pair of members is compared in the methods that have both. The methods disagree on it if two put it in opposite orders, each by more than any stated margin, and it's otherwise too close to tell if one is within that margin. Signs are counted likewise. A percentage is null where the mean size is within the margin. Agreement between methods doesn't show that they're right.", "quantities": [{"quantity": "the polar phase's mean static permittivity", "methods_and_checks": ["DFT, for one domain at 0 K, from structures that the learned potential PET-MAD proposed. Each functional has its own relaxations. Against measurements, the static permittivity of stress-free cells in r²SCAN+rVV10 had errors of −31 to +145% (8 values) in HfO2 and its alloys and −11 to +27% (6 values) in ZrO2 and its alloys."], "members": [{"member": "Hf0.5Zr0.5O2", "note": "In every method the polar cell lies 40 to 43% of the way from the pure phase to the tetragonal phase, so its piezoelectric constants can be far from an undistorted one's.", "r²SCAN+rVV10": 27.5, "r²SCAN": 28.2, "PBEsol": 29.4, "LDA": 30.6, "HSE06": 27.0}, {"member": "HfO2", "r²SCAN+rVV10": 22.3, "r²SCAN": 22.7, "PBEsol": 23.7, "LDA": 22.7, "HSE06": 22.0}, {"member": "ZrO2", "note": "Its own record lists a doubt. Of two searches for the stress-free polar phase, before any neutral vacancy was added, the less distorted cell was kept, which lay 19% of the way to another phase or variant. The other, at 44%, was 23 meV per formula unit lower in r²SCAN+rVV10.", "r²SCAN+rVV10": 27.7, "r²SCAN": 27.7, "PBEsol": 28.7, "HSE06": 26.4}], "agreement": {"margin": 0.3, "all methods": {"on_each_member's_sign": {"agree": 3, "disagree": 0}, "on_each_pair's_order": {"agree": 2, "disagree": 0, "too_close_to_tell": 1}}, "r²SCAN against r²SCAN+rVV10": {"on_each_member's_sign": {"agree": 3, "disagree": 0}, "on_each_pair's_order": {"agree": 2, "disagree": 0, "too_close_to_tell": 1}, "mean_difference": 0.367, "mean_absolute_difference_as_percent_of_the_mean_size": 1.4, "mean_absolute_difference_in_changes_between_members_as_percent_of_their_mean_size": 13.0}, "PBEsol against r²SCAN+rVV10": {"on_each_member's_sign": {"agree": 3, "disagree": 0}, "on_each_pair's_order": {"agree": 2, "disagree": 0, "too_close_to_tell": 1}, "mean_difference": 1.43, "mean_absolute_difference_as_percent_of_the_mean_size": 5.5, "mean_absolute_difference_in_changes_between_members_as_percent_of_their_mean_size": 16.7}, "HSE06 against r²SCAN+rVV10": {"on_each_member's_sign": {"agree": 3, "disagree": 0}, "on_each_pair's_order": {"agree": 2, "disagree": 0, "too_close_to_tell": 1}, "mean_difference": -0.7, "mean_absolute_difference_as_percent_of_the_mean_size": 2.7, "mean_absolute_difference_in_changes_between_members_as_percent_of_their_mean_size": 18.5}, "LDA against r²SCAN+rVV10": {"on_each_member's_sign": {"agree": 2, "disagree": 0}, "on_each_pair's_order": {"agree": 1, "disagree": 0}, "mean_difference": 1.75, "mean_absolute_difference_as_percent_of_the_mean_size": 7.0, "mean_absolute_difference_in_changes_between_members_as_percent_of_their_mean_size": 51.9}}}, {"quantity": "the polar phase's e33, in C/m²", "methods_and_checks": ["DFT, for one domain at 0 K, from structures that the learned potential PET-MAD proposed. Each functional has its own relaxations. Signs are for an axis along the polarisation, as counted from the fluorite structure. This quantity wasn't checked against measurements in HfO2 or ZrO2."], "members": [{"member": "Hf0.5Zr0.5O2", "note": "In every method the polar cell lies 40 to 43% of the way from the pure phase to the tetragonal phase, so its piezoelectric constants can be far from an undistorted one's.", "r²SCAN": 0.06, "PBEsol": 0.3, "LDA": 0.92, "HSE06": 0.1}, {"member": "HfO2", "r²SCAN": -0.87, "PBEsol": -0.8, "LDA": -0.97, "HSE06": -0.83}, {"member": "ZrO2", "note": "Its own record lists a doubt. Of two searches for the stress-free polar phase, before any neutral vacancy was added, the less distorted cell was kept, which lay 19% of the way to another phase or variant. The other, at 44%, was 23 meV per formula unit lower in r²SCAN+rVV10.", "r²SCAN": -0.85, "PBEsol": -0.99, "HSE06": -0.78}]}, {"quantity": "the polar phase's d33 with its plane clamped, in pm/V", "methods_and_checks": ["DFT, for one domain at 0 K, from structures that the learned potential PET-MAD proposed. Each functional has its own relaxations. Signs are for an axis along the polarisation, as counted from the fluorite structure. This quantity wasn't checked against measurements in HfO2 or ZrO2."], "members": [{"member": "Hf0.5Zr0.5O2", "note": "In every method the polar cell lies 40 to 43% of the way from the pure phase to the tetragonal phase, so its piezoelectric constants can be far from an undistorted one's.", "r²SCAN": 0.15, "PBEsol": 0.82, "LDA": 2.72, "HSE06": 0.25}, {"member": "HfO2", "r²SCAN": -2.2, "PBEsol": -1.91, "LDA": -2.35, "HSE06": -2.05}, {"member": "ZrO2", "note": "Its own record lists a doubt. Of two searches for the stress-free polar phase, before any neutral vacancy was added, the less distorted cell was kept, which lay 19% of the way to another phase or variant. The other, at 44%, was 23 meV per formula unit lower in r²SCAN+rVV10.", "r²SCAN": -2.29, "PBEsol": -2.72, "HSE06": -2.03}]}, {"quantity": "the tetragonal phase's mean static permittivity", "methods_and_checks": ["DFT, for one domain at 0 K, from structures that the learned potential PET-MAD proposed. Each functional has its own relaxations. Against measurements, the static permittivity of stress-free cells in r²SCAN+rVV10 had errors of −31 to +145% (8 values) in HfO2 and its alloys and −11 to +27% (6 values) in ZrO2 and its alloys."], "members": [{"member": "Hf0.5Zr0.5O2", "note": "In r²SCAN+rVV10 it's nearer to the cubic phase than to the tetragonal one. In every method the tetragonal cell has distorted with the cell's own period, and only 62% of the Hf and Zr that could have eight bonds keep them. That can halve its permittivity.", "r²SCAN+rVV10": 30.3, "r²SCAN": 33.3, "PBEsol": 32.7, "LDA": 28.7, "HSE06": 30.0}, {"member": "HfO2", "note": "In r²SCAN+rVV10 it's nearer to the cubic phase than to the tetragonal one. In every method the tetragonal cell has distorted with the cell's own period, and only 43 to 62% of the Hf and Zr that could have eight bonds keep them. That can halve its permittivity.", "r²SCAN+rVV10": 30.0, "r²SCAN": 29.3, "PBEsol": 33.7, "LDA": 29.6, "HSE06": 30.0}, {"member": "ZrO2", "note": "In r²SCAN, PBEsol and HSE06 the tetragonal cell has distorted with the cell's own period, and only 67 to 76% of the Hf and Zr that could have eight bonds keep them. That can halve its permittivity. In r²SCAN+rVV10 the tetragonal cell would deform if it were wholly free, so its permittivity is only that of a held cell. The other methods weren't tested for that.", "PBEsol": 38.0, "LDA": 36.9, "HSE06": 51.3}]}, {"quantity": "the monoclinic phase's mean static permittivity", "methods_and_checks": ["DFT, for one domain at 0 K, from structures that the learned potential PET-MAD proposed. Each functional has its own relaxations. Against measurements, the static permittivity of stress-free cells in r²SCAN+rVV10 had errors of −31 to +145% (8 values) in HfO2 and its alloys and −11 to +27% (6 values) in ZrO2 and its alloys."], "members": [{"member": "Hf0.5Zr0.5O2", "r²SCAN+rVV10": 18.6, "r²SCAN": 19.1, "PBEsol": 19.5, "LDA": 18.4, "HSE06": 18.4}, {"member": "HfO2", "r²SCAN+rVV10": 17.5, "r²SCAN": 18.0, "PBEsol": 18.4, "LDA": 17.5, "HSE06": 17.3}, {"member": "ZrO2", "r²SCAN+rVV10": 19.8, "r²SCAN": 20.4, "PBEsol": 20.7, "LDA": 19.4, "HSE06": 19.6}], "agreement": {"margin": 0.2, "all methods": {"on_each_member's_sign": {"agree": 3, "disagree": 0}, "on_each_pair's_order": {"agree": 3, "disagree": 0}}, "r²SCAN against r²SCAN+rVV10": {"on_each_member's_sign": {"agree": 3, "disagree": 0}, "on_each_pair's_order": {"agree": 3, "disagree": 0}, "mean_difference": 0.533, "mean_absolute_difference_as_percent_of_the_mean_size": 2.9, "mean_absolute_difference_in_changes_between_members_as_percent_of_their_mean_size": 4.3}, "PBEsol against r²SCAN+rVV10": {"on_each_member's_sign": {"agree": 3, "disagree": 0}, "on_each_pair's_order": {"agree": 3, "disagree": 0}, "mean_difference": 0.9, "mean_absolute_difference_as_percent_of_the_mean_size": 4.8, "mean_absolute_difference_in_changes_between_members_as_percent_of_their_mean_size": 0.0}, "LDA against r²SCAN+rVV10": {"on_each_member's_sign": {"agree": 3, "disagree": 0}, "on_each_pair's_order": {"agree": 3, "disagree": 0}, "mean_difference": -0.2, "mean_absolute_difference_as_percent_of_the_mean_size": 1.1, "mean_absolute_difference_in_changes_between_members_as_percent_of_their_mean_size": 17.4}, "HSE06 against r²SCAN+rVV10": {"on_each_member's_sign": {"agree": 3, "disagree": 0}, "on_each_pair's_order": {"agree": 3, "disagree": 0}, "mean_difference": -0.2, "mean_absolute_difference_as_percent_of_the_mean_size": 1.1, "mean_absolute_difference_in_changes_between_members_as_percent_of_their_mean_size": 0.0}}}]}